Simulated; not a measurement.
{"formula": "Mg3MoO6", "space_group": "R3", "property": "phonon spectrum", "method": {"name": "harmonic phonons by finite displacements in r²SCAN", "program": "The DFT code for the forces and phonopy 4.13 for the interpolation, with our own scripts for the force constants and sums", "known_error": "In our tests of r²SCAN on insulators without moments, the highest optical frequency at Γ, without any longitudinal shift, was typically 1.3% from the measured one (91 crystals) and the entropy at 298 K 1.2% (62), with nine in ten within about 6 and 4%, but one soft polar mode was 30% too low."}, "notes": ["The force constants are from frozen waves at 8 distinct wavevectors, on a superlattice that is at least 14 Å across.", "The LO–TO splitting is from Born charges and ε∞ found by perturbation theory with r²SCAN.", "The optical frequencies at Γ are without the shift of the longitudinal modes.", "The sums over the modes are given whether or not the crystal survives to each temperature, and leave out anharmonicity and thermal expansion.", "An instability between the calculated wavevectors could be missed, as could a weak one to a uniform strain.", "The Debye temperature is that of a Debye spectrum with the same mean frequency, and can lie far from the usual one, which rests on the sound waves.", "The dispersion's lines are in the reciprocal axes of the conventional cell, and run from Γ up to the wave that doubles the primitive cell. A point with * is interpolated, which is least sure for the lowest branches, and can make a real mode imaginary. At ζ = 0 the longitudinal modes have their shift for that direction.", "Wavevectors q are in the reciprocal axes of the conventional cell.", "The remaining notes are on the crystal's structure and ground state.", "The gap in r²SCAN is typically 20 to 30% too narrow, by our tests."], "structure": {"cell": {"a": 5.125, "c": 13.8}, "sites": [["Mg", "3a", 0, 0, 0], ["Mg", "3a", 0, 0, 0.2163], ["Mg", "3a", 0, 0, 0.505], ["Mo", "3a", 0, 0, 0.7085], ["O", "9b", 0.034, 0.3337, 0.7737], ["O", "9b", 0.0453, 0.6736, 0.2799]], "relaxed_in": "r²SCAN", "starting_structure": "a calculated one from the Alexandria database"}, "values": {"has_imaginary_modes": false, "highest_frequency_cm-1": 814, "optical_frequencies_at_gamma_cm-1": [203, 229, 229, 244, 257, 257, 294, 294, 319, 330, 330, 370, 377, 377, 397, 418, 421, 421, 492, 492, 551, 585, 585, 608, 647, 647, 791], "highest_longitudinal_frequency_at_gamma_cm-1": 812, "frequencies_at_zone_boundary_cm-1": {"q = (0, 1/2, 1)": [121, 146, 176, 188, 194, 217, 235, 258, 266, 288, 298, 304, 326, 347, 350, 376, 390, 412, 425, 434, 459, 498, 550, 557, 579, 602, 638, 689, 741, 791], "q = (0, 0, 3/2)": [122, 122, 176, 176, 180, 220, 269, 269, 272, 308, 308, 337, 354, 363, 363, 385, 385, 407, 407, 411, 467, 490, 490, 586, 586, 590, 643, 643, 745, 813], "q = (1/2, 0, 1/2)": [124, 127, 166, 173, 198, 235, 253, 254, 258, 278, 299, 313, 335, 345, 359, 377, 394, 404, 427, 432, 447, 497, 520, 559, 581, 603, 609, 675, 773, 798]}, "dispersion_cm-1": {"(ζ, 0, 0)": {"ζ = 0": [0, 0, 0, 203, 229, 243, 247, 257, 265, 294, 302, 319, 330, 343, 370, 377, 388, 397, 418, 421, 451, 492, 551, 568, 585, 600, 608, 647, 791, 805], "ζ = 3/4": [105, 124, 164, 192, 204, 222, 244, 262, 281, 293, 300, 321, 335, 351, 366, 375, 394, 404, 417, 442, 455, 493, 527, 551, 584, 591, 645, 664, 755, 802], "ζ = 3/2": [121, 146, 176, 188, 194, 217, 235, 258, 266, 288, 298, 304, 326, 347, 350, 376, 390, 412, 425, 434, 459, 498, 550, 557, 579, 602, 638, 689, 741, 791]}, "(ζ, ζ, 0)": {"ζ = 0": [0, 0, 0, 203, 229, 243, 247, 257, 265, 294, 302, 319, 330, 343, 370, 377, 388, 397, 418, 421, 451, 492, 551, 568, 585, 600, 608, 647, 791, 805], "ζ = 1/3*": [123, 148, 170, 184, 191, 207, 239, 258, 265, 284, 305, 311, 333, 338, 366, 383, 397, 408, 422, 440, 447, 499, 528, 556, 579, 605, 615, 701, 753, 795], "ζ = 1/2": [121, 146, 176, 188, 194, 217, 235, 258, 266, 288, 298, 304, 326, 347, 350, 376, 390, 412, 425, 434, 459, 498, 550, 557, 579, 602, 638, 689, 741, 791]}, "(0, 0, ζ)": {"ζ = 0": [0, 0, 0, 207, 229, 229, 257, 257, 294, 294, 303, 330, 330, 346, 377, 377, 396, 400, 421, 421, 473, 492, 492, 575, 585, 585, 647, 647, 745, 812], "ζ = 3/4*": [73, 74, 132, 204, 205, 209, 262, 271, 285, 303, 309, 335, 343, 346, 379, 383, 383, 407, 413, 418, 470, 488, 491, 581, 586, 588, 641, 644, 745, 814], "ζ = 3/2": [122, 122, 176, 176, 180, 220, 269, 269, 272, 308, 308, 337, 354, 363, 363, 385, 385, 407, 407, 411, 467, 490, 490, 586, 586, 590, 643, 643, 745, 813]}}, "density_of_states": {"bin_width_cm-1": 50, "percent_of_modes": [0, 1, 6, 8, 8, 12, 11, 11, 11, 5, 4, 8, 4, 3, 1, 5, 1]}, "mean_frequency_cm-1": 394, "mean_frequency_by_element_cm-1": {"Mg": 319, "Mo": 267, "O": 453}, "debye_temperature_of_the_mean_frequency_K": 756, "widest_gap_cm-1": 37, "branch_groups": [{"branches": 21, "range_cm-1": [0, 473], "kinetic_energy_percent": {"O": 48, "Mg": 39, "Mo": 12}}, {"branches": 7, "range_cm-1": [488, 703], "kinetic_energy_percent": {"O": 87}}, {"branches": 2, "range_cm-1": [740, 814], "kinetic_energy_percent": {"O": 89}}], "zero_point_energy_meV_per_atom": 73.3, "vibrational_free_energy_meV_per_atom": {"50 K": 73, "100 K": 73, "200 K": 66, "298 K": 54, "600 K": -20, "1000 K": -173}, "vibrational_entropy_J_per_K_mol_atoms": {"50 K": 0.4, "100 K": 2.6, "200 K": 9.3, "298 K": 15.7, "600 K": 30.4, "1000 K": 42.4}, "isochoric_heat_capacity_J_per_K_mol_atoms": {"50 K": 1.3, "100 K": 5.7, "200 K": 13.9, "298 K": 18.3, "600 K": 22.9, "1000 K": 24.2}, "isochoric_specific_heat_at_298_K_J_per_g_K": 0.692, "mean_on_site_force_constant_N_per_m": {"Mg": 166, "Mo": 607, "O": 224}, "rms_displacement_along_one_axis_at_298_K_Å": {"Mg": 0.075, "Mo": 0.058, "O": 0.074}, "rms_displacement_along_one_axis_at_0_K_Å": {"Mg": 0.051, "Mo": 0.031, "O": 0.054}, "rms_displacement_by_axis_at_298_K_Å": {"Mg": {"c": 0.079, "perpendicular to c": 0.073}, "Mo": {"c": 0.057, "perpendicular to c": 0.059}, "O": {"c": 0.076, "perpendicular to c": 0.073}}}, "ground_state": {"method": "r²SCAN", "program": "dft", "energy_above_hull_meV_per_atom": 44, "magnetic_order": "none"}, "notes_on_the_results": {"notes": ["The zone's boundary is listed only where a wave doubles the cell. The softest mode there has 60% of its kinetic energy on Mo, 21% on O and 20% on Mg."]}, "run_times": {"this_property": ["r²SCAN single point, 21 runs (10 atoms, 256 k-points): 16 to 23 s each on 4 vCPUs (AMD EPYC), summing to 7.4 min.", "r²SCAN single point, 192 runs: from 8 s (20 atoms, 128 k-points) to 34 s (40 atoms, 64 k-points) on 16 vCPUs (AMD EPYC), summing to 63 min.", "r²SCAN DFPT permittivity and Born charges with their ground state (10 atoms, 162 k-points, further k-points of its own for the field's response): 9 s on 16 vCPUs (AMD EPYC).", "phonopy, phonon spectrum and thermal properties from given force constants (10 atoms): 6 s on 4 vCPUs (AMD EPYC).", "phonopy, phonon density of states from given force constants (10 atoms): 3 s on 4 vCPUs (AMD EPYC).", "phonopy, phonon dispersion from given force constants (10 atoms): 2 s on 4 vCPUs (AMD EPYC).", "Together these used 17 vCPU-hours."]}}